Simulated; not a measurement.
{"formula": "Ac2O2(O2)", "space_group": "C2/m", "property": "Bader charges", "method": {"name": "r²SCAN, with Bader's analysis of the density", "program": "our DFT code", "known_error": "In our tests on over 100 crystals, our DFT code's and VASP's mean charges of an element differed by 0.01 e in the median, and by about 0.3 e at most, in perchlorates, where our DFT code's match a calculation with all the electrons."}, "notes": ["Sites are numbered by element in the order of the structure's list, and are given only where an element's atoms differ by 0.05 e or more.", "A Bader charge is not an oxidation state: in a salt it's usually smaller, and in an alloy it also counts how the atoms share the space.", "Our own script averages the atoms' charges, and gives any maximum of the density on a bond between two like atoms of a non-metal or metalloid to those atoms.", "The values leave out spin–orbit coupling.", "The remaining notes are on the crystal's structure and ground state.", "The gap in r²SCAN is typically 20 to 30% too narrow, by our tests."], "structure": {"cell": {"a": 7.056, "b": 4.277, "c": 6.908, "beta": 97.45}, "sites": [["Ac", "4i", 0.1999, 0, 0.2326], ["O", "4i", 0.1545, 0, 0.863], ["O", "4i", 0.4307, 0, 0.5729]], "relaxed_in": "r²SCAN", "starting_structure": "a calculated one from the Alexandria database"}, "values": {"mean_charges_e": {"Ac": 2.27, "O": -1.13}, "charges_of_unlike_sites_e": {"O1": -1.46, "O2": -0.81}, "mean_basin_volumes_Å3": {"Ac": 22.0, "O": 14.8}}, "ground_state": {"method": "r²SCAN", "program": "our DFT code", "energy_above_hull_meV_per_atom": 0, "magnetic_order": "none"}, "run_times": {"this_property": ["Our DFT code, r²SCAN single point with Bader charges (6 atoms, 384 k-points): 21 s on 4 vCPUs (Intel Xeon)."]}}